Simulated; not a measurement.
{"formula": "PtAs2", "space_group": "Pnnm", "property": "optical response and colour of a metal", "method": {"name": "r²SCAN", "program": "dft", "known_error": "In our tests on 21 metals, its reflectance near 633 nm missed the measured one by 4 percentage points in the median, but by 19 to 28 in copper, TiN and AuAl₂, and in an earlier test by 38 in VN."}, "notes": ["The spectrum is that of independent particles, without local fields or spin–orbit coupling. The free electrons' damping isn't calculated, but taken as 0.1 eV. The transitions between bands are smeared by 0.1 eV, and their lifetimes, which would smooth peaks and dips, are left out.", "A reflectance is a flat surface's at normal incidence, and the colour is that of its mirror reflection in daylight. They and ε are means over polarisations. The film is free-standing and has that mean ε, and the sunlight is AM1.5G. The sphere is far smaller than the wavelength, and a value for a range is a mean over photon energy.", "The lowest plasmon is taken as the first energy at which ε₁ rises through zero with an ε₂ under 2, or under 5 if that zero is sharp. The strongest peak of energy loss can lie far higher. Over 8 eV ε₁ often grazes zero, so the plasmon can be many eV wide, and another zero could have counted. Its energy hasn't been tested against measurement."], "caution": "The crystal's structure or ground state is in some doubt; see the notes after the results.", "structure": {"cell": {"a": 4.833, "b": 6.022, "c": 3.855}, "sites": [["Pt", "2a", 0, 0, 0], ["As", "4g", 0.2024, 0.3794, 0]], "relaxed_in": "r²SCAN", "starting_structure": "a calculated one from the Alexandria database"}, "values": {"unscreened_plasma_energy_of_free_electrons_eV": 2.19, "least_unscreened_plasma_energy_over_polarisations_eV": 2.11, "polarisation_of_plasmon_and_onset": "none, as they are those of the mean ε", "lowest_plasmon_eV": 20.56, "interband_onset_eV": 0.64, "reflectance_percent": {"450 nm": 52, "550 nm": 52, "633 nm": 51, "650 nm": 51}, "permittivity_at_633_nm": {"ε1": 21, "ε2": 22}, "interband_ε2": {"0.5 eV": 0.46, "0.75 eV": 2.1, "1 eV": 3.8, "1.25 eV": 4.8, "1.5 eV": 18, "2 eV": 23, "3 eV": 25, "5 eV": 10}, "colour_CIELAB": {"L*": 77, "a*": 1, "b*": -1, "C*": 1}, "sunlight_absorbed_by_an_opaque_piece_percent": 51, "daylight_through_a_10_nm_film_percent": 17, "width_of_hyperbolic_range_eV": 0.0, "absorption_of_a_small_sphere_in_water_um2_per_um3": {"400 to 700 nm": 7.2, "700 to 1350 nm": 1.5}, "mean_interband_ε2_from_800_to_2500_nm": 5.4}, "ground_state": {"method": "r²SCAN", "program": "dft", "energy_above_hull_meV_per_atom": 36, "magnetic_order": "none"}, "notes_on_the_results": {"notes": ["The free electrons' plasma energy is 2.19 eV (2.1 along a, 2.1 along b and 2.3 along c). The mean ε₁ first rises through zero at 0.43 eV, but with an ε₂ of 6.0 that is too damped to count as a plasmon. The lowest zero that is sharp, or has little loss, is the plasmon at 20.56 eV.", "Up to 8 eV, the mean ε₂ of the transitions between bands has a local peak of 26 at 2.9 eV. It first reaches 1 at 0.64 eV. A clear window, in which it stays under 1 just above the plasmon, is looked for only where the plasmon lies under 5 eV.", "At 633 nm, depending on the polarisation, it reflects 52% along a, 48% along b and 54% along c, a contrast of 6 points.", "The absorption of a small sphere of it in water has no strong, clear peak between 0.5 and 5 eV, but rises to 53 μm² per μm³ by 5 eV. The sphere's plasmon needs ε₁ near −3.5 and a small ε₂.", "From 5.97 eV to 6.68 eV, ε₁ is negative for one polarisation and positive for another, and that is the widest of several such stretches. But to count as hyperbolic it has to be larger in size than ε₂ in both, and no such range is 0.05 eV wide. Within that stretch it comes nearest at 6.22 eV, where ε is −1.2 + 7.5i along a, −0.58 + 7.2i along b and 0.97 + 6.0i along c.", "The remaining notes are on the crystal's structure and ground state.", "The crystal lies 36 meV per atom above another structure of this formula, a measured one (COD 9012408) in space group Pa-3."]}, "run_times": {"this_property": ["r²SCAN single point with independent-particle optics (6 atoms, 540 k-points, 270-point k-mesh for the optics, 94 bands, k·p interpolation between the k-points): 70 s on 4 vCPUs (Intel Xeon)."]}}